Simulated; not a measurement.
{"formula": "WMnAl2", "space_group": "P4mm", "property": "magnetic ground state among collinear orders", "method": {"name": "r²SCAN", "program": "dft", "known_error": "On metals of V to Ni other than oxides and halides in our tests, it told rightly whether a magnet has a net moment or is an antiferromagnet in 82 of 96, made strong magnets' net moments 14% too large on average, and gave moments to 13 of 22 that have no magnetic order. Its competing phases and elements may have used any of our builds. Put on one zero, their energies agreed within 0.13 meV per atom in nine of ten, but about one magnetic run in fifty ended in another state."}, "notes": ["The values leave out spin–orbit coupling."], "values": {"magnetic_order": "none", "kind_of_order_is_decided_in_this_method": true, "net_moment_μB_per_formula_unit": 0.0}, "structure": {"cell": {"a": 3.014, "c": 5.985}, "sites": [["W", "1a", 0, 0, 0], ["Mn", "1b", 0.5, 0.5, 0.2394], ["Al", "1a", 0, 0, 0.4595], ["Al", "1b", 0.5, 0.5, 0.7324]], "relaxed_in": "r²SCAN", "starting_structure": "a calculated one from the Alexandria database"}, "ground_state": {"method": "r²SCAN", "program": "dft", "energy_above_hull_meV_per_atom": 142}, "notes_on_the_results": {"notes": ["No lower state came from starting with parallel or opposed spins."]}}